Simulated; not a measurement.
{"step": "CH3OH* → CH3O* + H*", "covered_by": "N(CH3)2*, 5 in the cell, or 4.5 a nm²", "face": "Mo(110)", "about": "Part of a network of reactions for the thermal atomic layer deposition of Mo on itself. The slab was cut from the crystal at rev-vdW-DF2's lattice (a = 3.149 Å), and is 6.7 Å thick, with its lowest 50% of atoms held. In rev-vdW-DF2's tests of this slab with Cl, CO and an adatom, a finer k-mesh than the energies' moved an energy of adsorption by up to 0.03 eV (1.5%), a wider cell (where the site was the same) by 0.02 eV (0.8%), and more held layers by 0.02 eV (0.9%), where the percentages are of those energies' mean size. ", "method": "Plane-wave PAW DFT in our DFT code. rev-vdW-DF2 made the structures and vibrations, from starts that learned potentials proposed, and r²SCAN+rVV10, optB88-vdW and RPBE are single points on those structures. optB88-vdW is close kin to rev-vdW-DF2, so their agreement shows little. RPBE has no dispersion, so it binds large fragments too weakly, to the slab and to each other. A star marks what is adsorbed. Energies are electronic, with no zero-point energy unless they say so. PET-MAD ran with D3 dispersion. The slab is Mo64, with its lowest 32 atoms held, in a cell of 1.12 nm² by 25 Å, with a dipole correction. Its k-mesh is 2×2 shifted for structures and 3×3 for energies, which are extrapolated from a Gaussian smearing of 0.2 eV. Each energy had a search for lower electronic states. rev-vdW-DF2's also tested for a magnet, and the other methods have spin only where it found one. In a bond or a structure the slab's atoms are marked (s) and the layer's (l), and z is from the slab's highest atom under the layer alone. Atoms count as bonded within 1.22 times the sum of their covalent radii plus 0.1 Å, and hollows of different stacking aren't told apart. Wavenumbers are with the slab held still, so by the reduced mass the stretch of a bond to one of its atoms is too low, by up to about half where that atom is much the lighter. The layer is held still too, so the stretch of a heavy atom's bond to one of its light atoms can be several times too low. The layer's copies are spectators, and whatever the equation names is added to them. Every structure has that same count, which stay whole on the slab but are arranged anew, and its energy is taken against the layer alone, as its own search arranged it, which needn't be the lowest way. What is added can squeeze the spectators into the rest of a small cell, which can cost more than on a wide face at this coverage. Only a metal atom that is added, bare or in a complex, may bond to spectators, and not if one of its ligands is their like. Any other bond to one counts as another species, and so as another step. Whether such a layer would form, or last at a process's temperature, isn't tested here. Each reactant and product is at its lowest found, in a cell of its own with the whole layer.", "the_layer_alone_in_rev-vdW-DF2": {"copies_by_their_bonds": {"N to 2 Mo": 3, "H to 1 Mo; N to 2 Mo": 2}}, "search": "The learned potential PET-MAD began 18 scans and 40 guesses with the bonds half made, tried tops in 64 further arrangements of the spectators, and refined the lowest. DFT tried 3 of its lowest paths, and a lower one may exist. Moves between sites, of the spectators too, are taken to be faster than the step.", "known_errors": ["Against 15 barriers of small molecules on Ru, Rh, Ir and NiAl, derived from measurements (three are those of functionals that match molecular beams, one of them RPBE), the mean absolute error was 0.41 eV (46% of the mean size) in rev-vdW-DF2, 0.50 (55%) in r²SCAN+rVV10, 0.35 (39%) in optB88-vdW and 0.16 (18%) in RPBE. On average rev-vdW-DF2 put the 7 from the gas 0.56 eV (77%) too low, the 5 splittings on the surface 0.29 eV (31%) too low and the 3 recombinations 0.28 eV (22%) too high. In rev-vdW-DF2, 29 differences between them of over 0.2 eV (0.87 on average) were 58% off, and 86% had the right sign. So rev-vdW-DF2 missed our pass mark (0.2 eV and 25%, with differences under 50% off and 85% right in sign). RPBE met it. Trends between faces are barely tested. No measured case had a halogen, a precursor or a large ligand, or was on Mo or a silicide.", "That check is of clean faces. Among spectators only two values were checked, water's binding among O on Ru and CO's barrier to burning among O on Rh (with 0.44 of a layer, against the measured 0.5), and the mean absolute error was 0.18 eV (20% of the mean size) in rev-vdW-DF2, 0.33 (37%) in r²SCAN+rVV10, 0.18 (21%) in optB88-vdW and 0.27 (30%) in RPBE. These are too few for a pass.", "A lower arrangement may exist. A fragment that is no step's reactant has seldom had such a start.", "Of 161 random states and tops on covered faces, a search twice as long from another seed found one lower by over 0.1 eV for 29 (18%), by 1.12 eV at most, and only a higher one for 25. It found one for 1 of the 2 that had none.", "In 14 random cases with no spin in the narrower cells, VASP's r²SCAN+rVV10 gave the saddles' heights over their two ends within 0.008 eV of this program's on average (1.0% of their mean size), and 0.04 eV at worst."], "outcome": "The top is a saddle that was converged on DFT's forces, with a negative curvature along its mode. DFT relaxations from its two sides gave the structures before and after it. Those could stop at 0.05 eV/Å, so either may be a shelf and no true minimum.", "top_above_the_reactants_eV": {"covered": {"rev-vdW-DF2": 0.25, "r²SCAN+rVV10": 0.21, "optB88-vdW": 0.26, "RPBE": 0.84, "range": "0.63 eV, 162% of their mean size (0.05 eV without RPBE)"}, "clean": {"rev-vdW-DF2": 0.25, "r²SCAN+rVV10": 0.25, "optB88-vdW": 0.28, "RPBE": 0.41}}, "top_above_the_free_molecule_eV": {"covered": {"rev-vdW-DF2": -0.05, "r²SCAN+rVV10": -0.16, "optB88-vdW": -0.11, "RPBE": 1.05, "range": "1.21 eV, 353% of their mean size (0.11 eV without RPBE)", "signs": "differ, but only by RPBE's"}, "clean": {"rev-vdW-DF2": -0.6, "r²SCAN+rVV10": -0.72, "optB88-vdW": -0.59, "RPBE": 0.13}}, "top_above_the_products_eV": {"covered": {"rev-vdW-DF2": 1.91, "r²SCAN+rVV10": 2.07, "optB88-vdW": 1.95, "RPBE": 1.74, "range": "0.33 eV, 17% of their mean size (0.16 eV without RPBE)"}, "clean": {"rev-vdW-DF2": 1.82, "r²SCAN+rVV10": 1.94, "optB88-vdW": 1.86, "RPBE": 1.7}}, "reaction_energy_eV": {"covered": {"rev-vdW-DF2": -1.66, "r²SCAN+rVV10": -1.86, "optB88-vdW": -1.69, "RPBE": -0.9, "range": "0.96 eV, 63% of their mean size (0.20 eV without RPBE)", "signs": "agree"}, "clean": {"rev-vdW-DF2": -1.57, "r²SCAN+rVV10": -1.69, "optB88-vdW": -1.58, "RPBE": -1.29}}, "rise_of_the_top_from_the_clean_face_eV": {"rev-vdW-DF2": 0.55, "r²SCAN+rVV10": 0.56, "optB88-vdW": 0.48, "RPBE": 0.92, "range": "0.44 eV, 70% of their mean size (0.08 eV without RPBE)", "signs": "agree"}, "rates": {"about": "By transition-state theory, at kT/h over the highest in free energy of the top and the two sides, with no tunnelling, diffusion or count of equivalent paths. Where two fragments meet, a constant is per site, and is to be multiplied by both coverages. The adsorbate's atoms vibrate harmonically on a rigid slab, with imaginary modes and those under 50 cm⁻¹ raised to that, which understates the entropy of what is loosely bound. They leave out the layer's own vibrations and the entropy of its arrangements.", "°C": [200, 300, 400], "forward": {"rev-vdW-DF2_zero_point_change_to_the_top_eV": -0.16, "rev-vdW-DF2_prefactor_over_the_top_at_300_°C_per_s": "5.3e+11", "log10_rate_constant_per_s": {"rev-vdW-DF2": [10.8, 10.9, 11.1], "r²SCAN+rVV10": [11.2, 11.3, 11.3], "optB88-vdW": [10.6, 10.8, 11.0], "RPBE": [4.5, 5.8, 6.7], "range": [6.7, 5.5, 4.6], "range_without_RPBE": [0.6, 0.5, 0.3]}}, "backward": {"rev-vdW-DF2_zero_point_change_to_the_top_eV": -0.06, "rev-vdW-DF2_prefactor_over_the_top_at_300_°C_per_s": "3.5e+13", "log10_rate_constant_per_s": {"rev-vdW-DF2": [-6.3, -2.8, -0.3], "r²SCAN+rVV10": [-8.0, -4.2, -1.5], "optB88-vdW": [-6.7, -3.1, -0.6], "RPBE": [-4.4, -1.2, 1.0], "range": [3.6, 3.0, 2.5], "range_without_RPBE": [1.7, 1.4, 1.2]}}, "from_the_gas": {"about": "Of an ideal gas that is trapped at every collision, and then either leaves or takes this step, on 15 sites a nm². It assumes a free way to where the path begins, which may be a ready hole in the layer, so the real chance may be orders of magnitude lower.", "collisions_per_site_and_s_at_10_Pa": [14000.0, 13000.0, 12000.0], "log10_chance_per_collision_if_the_way_in_is_free": {"rev-vdW-DF2": [-2.3, -2.4, -2.5], "r²SCAN+rVV10": [-1.1, -1.5, -1.7], "optB88-vdW": [-1.6, -1.9, -2.1], "RPBE": [-14.0, -12.1, -10.8], "range": [12.9, 10.6, 9.1], "range_without_RPBE": [1.2, 0.9, 0.8]}}}, "in_rev-vdW-DF2": {"apart": {"CH3OH*": "it lies clear of the slab", "CH3O*": "O to 3 Mo", "H*": "H to 3 Mo"}, "along_the_path": {"before": {"eV_against_the_top_on_the_structures_mesh": -0.17, "parting_O5–H6_Å": 1.0, "bonded": "O to 1 Mo"}, "top": {"eV_against_the_top_on_the_structures_mesh": 0.0, "parting_O5–H6_Å": 1.15, "bonded": "O to 2 Mo; H to 1 Mo"}, "after": {"eV_against_the_top_on_the_structures_mesh": -1.82, "parting_O5–H6_Å": 2.58, "bonded": "O to 3 Mo; H to 3 Mo"}}, "at_the_top": {"bonds_to_the_slab_Å": {"O5–Mo(s)": [2.29, 2.51], "H6–Mo(s)": [2.12]}, "own_bonds_Å": {"C1–H2": 1.1, "C1–H3": 1.1, "C1–H4": 1.1, "C1–O5": 1.44, "O5–H6": 1.15}, "bader_charge_e": -0.36, "bader_charges_e": {"C1": 0.45, "H2": 0.01, "H3": 0.01, "H4": 0.02, "O5": -1.1, "H6": 0.25}, "work_function_eV": {"the_layer_alone": 3.07, "with_it": 2.94}, "wavenumbers_cm-1": "773i 86 122 160 208 236 306 846 944 1111 1115 1371 1416 1430 1443 2913 2976 3016", "to_the_nearest_spectators_Å": ["H4–H(l) 2.02", "H6–H(l) 2.09", "H3–H(l) 2.32"], "structure_Å": "C1 0.00 0.00 2.91; H2 0.14 -0.80 3.66; H3 -0.87 0.62 3.19; H4 0.89 0.65 2.88; O5 -0.22 -0.58 1.62; H6 -1.30 -0.45 1.22; Mo(s) 0.64 -1.91 -0.33; Mo(s) -0.34 0.67 -0.30; H(l) 2.62 1.66 3.07; H(l) -2.44 -2.14 1.70; H(l) -3.03 -0.24 3.05"}}, "notes": ["CH3OH* is bound differently on the clean face (O to 1 Mo), so the two faces' values are of unlike states.", "In RPBE the reactant lies above the free molecule at this structure, so barriers and rates from that state mean little there."], "doubts": ["The barrier to getting through the layer from the gas has no estimate here, and may be what limits this step."], "run_times": ["a search for a fragment's layers with the learned potential PET-MAD (136 atoms): 2,316 s on 16 vCPUs (AMD EPYC).", "anneals by molecular dynamics, and relaxations with a learned potential, and not DFT (109 atoms): 113 s on one shared H100.", "relaxations with a learned potential, and not DFT (109 atoms): 2 s on one shared H100.", "rev-vdW-DF2 relaxation of a slab in our DFT code, 5 runs (109 atoms): 74 to 526 s each on 16 vCPUs (AMD EPYC, Intel Xeon).", "rev-vdW-DF2 single point on a slab in our DFT code, with a search for lower electronic states, 3 runs (109 to 115 atoms): 50 to 832 s each on 16 vCPUs (AMD EPYC, Intel Xeon).", "a search for a fragment's poses with the learned potential PET-MAD (70 atoms): 112 s on 16 vCPUs (AMD EPYC).", "a search for a step's saddles with the learned potential PET-MAD, 2 runs (70 to 115 atoms): 804 to 1,915 s each on 16 vCPUs (AMD EPYC, Intel Xeon).", "a search for a fragment's poses among spectators with the learned potential PET-MAD (115 atoms): 937 s on 16 vCPUs (AMD EPYC).", "rev-vdW-DF2 search for a saddle and its ends in our DFT code, with the learned potential PET-MAD choosing the steps (115 atoms): 2,172 s on 16 vCPUs (Intel Xeon).", "r²SCAN+rVV10 single point on a slab in our DFT code, with a search for lower electronic states, 2 runs (109 to 115 atoms): 133 to 353 s each on 16 vCPUs (AMD EPYC, Intel Xeon).", "optB88-vdW single point on a slab in our DFT code, with a search for lower electronic states, 2 runs (109 to 115 atoms): 53 to 143 s each on 16 vCPUs (AMD EPYC, Intel Xeon).", "RPBE single point on a slab in our DFT code, with a search for lower electronic states, 2 runs (109 to 115 atoms): 45 to 72 s each on 16 vCPUs (AMD EPYC, Intel Xeon).", "rev-vdW-DF2 force constants of an adsorbate by finite differences in our DFT code (115 atoms): 1,229 s on 16 vCPUs (Intel Xeon)."]}